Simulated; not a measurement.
{"title": "The residual resistivity of NiSi2 (fluorite) with B on sites of Si, 12.1 for each 100 of all its sites, which is 18% of its Si sites", "composition, at.%": {"Ni": 33.3, "Si": 54.6, "B": 12.1}, "the perfect crystal": "NiSi2 (fluorite), Fm-3m (225)", "series": ["The residual resistivity of NiSi2 (fluorite) with B on sites of Si", "The residual resistivity of NiSi2 (fluorite) with defects, about 12 for each 100 of all the crystal's sites", "The residual resistivity of silicides with B on sites of Si, about 12 for each 100 of all the crystal's sites"], "method": "The Kubo–Greenwood formula, summed by our own script on the levels and velocities of plane-wave PAW DFT in VASP 6.6.1, in r²SCAN, PBEsol and LDA, all on structures that PBEsol relaxed at 520 eV on 2×2×2 k-points. Each method has one self-consistent run on each cell, on 8 other inequivalent k-points, at 400 eV, with a Gaussian smearing of 0.1 eV and the PBE PAW datasets B, Si and Ni. These cells have no spin, since PBEsol, begun with parallel moments, had kept none over 0.15 μB by the end of its relaxation, though its iterations can lose weak ones. A periodic cell conducts perfectly by itself, so each one's conductivity, as a mean over directions, was summed with an added scattering rate η of 0.1 to 0.5 eV (a Lorentzian's half width), and fitted to 1/(ρ + aη) + cη. The result is the cells' mean ρ, and the extrapolation is our own. The atoms are at rest, so it leaves out phonons, as well as grain boundaries, surfaces, spin–orbit coupling and localisation beyond the cell.", "structures found by": "Three supercells of different shapes each had 69 Ni and 138 Si sites. In each, 25 random Si atoms were replaced by B. Each cell was shaken and relaxed on the learned potential PET-MAD, and PBEsol then relaxed its atoms and its cell. The disorder is frozen in, and wasn't annealed. We didn't calculate whether the crystal would hold so much, or would hold it in this form, so a real film may instead have other defects, clusters or a second phase.", "our tests": "We compared about 680 of our results with about 3 defects for each 100 sites, in PBEsol, with the dilute limit by another method and program, which they needn't match exactly. In hosts with ample carriers, about 530 defects with no spin gave a median of 0.99 times that limit, with four fifths between 0.78 and 1.22 times, and all between 0.3 and 2.5. Another 70 weak scatterers, whose limit is under 5 µΩ·cm, gave 0.8 to 2.3 times, and 34 that were run with spin 0.2 to 1.9. In semimetals and other hosts with few carriers, 46 gave 0.1 to 3.3 times. That leaves out the cases that we call unresolved and ten whose guests lay in another place, and no larger amount was compared. The functionals share these errors, so their spread is no bound on them.", "lab check": "This method narrowly passed its lab check on crystals. r²SCAN (or PBEsol, for three with moments) was off by a factor of 1.32 on average, where our limit for passing is 1.35, against the measured residual resistivities of 21 crystals with 2 to 26% of vacancies or solutes. It gave 0.6 to 1.3 times the measured value, but 3.5 times for one nitride whose perfect crystal is unstable. It put in the right order all ten pairs that differ only in amount, and whose measured values differ by over 20%. None had interstitials or exchanged atoms, and none was of NiAl, TiN, Ru, Mo, Rh or Ir.", "doubts": ["Some of these results are doubtful; see the notes after them."], "results": {"r²SCAN": {"the residual resistivity, in µΩ·cm": 43.0, "the same from each cell alone, µΩ·cm": [21.4, 65.3, 42.2], "the same from η of 0.2 to 0.6 eV, µΩ·cm": 51.6, "the same for the perfect crystal, which should give zero, µΩ·cm": 1.5, "states at the Fermi level, per eV and atom": 0.17, "the perfect crystal's states there": 0.26}, "PBEsol": {"the residual resistivity, in µΩ·cm": 40.5, "the same from each cell alone, µΩ·cm": [20.2, 61.8, 39.4], "the same from η of 0.2 to 0.6 eV, µΩ·cm": 47.9, "the same for the perfect crystal, which should give zero, µΩ·cm": 0.9, "states at the Fermi level, per eV and atom": 0.22, "the perfect crystal's states there": 0.3}, "LDA": {"the residual resistivity, in µΩ·cm": 39.9, "the same from each cell alone, µΩ·cm": [20.8, 60.8, 38.1], "the same from η of 0.2 to 0.6 eV, µΩ·cm": 47.0, "the same for the perfect crystal, which should give zero, µΩ·cm": 0.8, "states at the Fermi level, per eV and atom": 0.23, "the perfect crystal's states there": 0.31}}, "the methods' range, as % of their mean": 8, "the resistivity over the number of defects for each 100 of all the sites, µΩ·cm": {"r²SCAN": 3.6, "PBEsol": 3.4, "LDA": 3.3}, "each element's rough share of the states at the Fermi level within the atoms' spheres, in r²SCAN, %": {"Ni": 66, "Si": 26, "B": 8}, "the relaxed cells, in PBEsol": {"density, g/cm³": 4.99, "the perfect crystal's density, g/cm³": 4.87, "swelling over the perfect crystal with as many sites, % by volume (unsure by 0.5 points or more)": -7.7, "the largest principal strain of any cell against the perfect crystal, at equal volumes, % (unsure by up to 2 points)": 1.1, "rms move of the atoms from their sites, Å": 0.18, "shortest and typical distance from an atom of the first element to the nearest of the second, Å": {"B–B": [1.89, 3.04], "B–Ni": [1.96, 2.15], "B–Si": [2.08, 2.39], "Ni–Ni": [2.69, 3.53], "Ni–Si": [2.16, 2.25], "Si–Si": [2.47, 2.58]}}, "the first cell": {"vectors, Å": [[5.279, -7.844, 7.818], [-10.627, -7.855, -2.571], [7.983, -7.82, -10.444]], "atoms, Å": [["B", 4.09, -14.32, -6.52], ["B", -1.4, -17.1, -9.18], ["B", 1.13, -14.44, -6.35], ["B", 3.92, -17.02, -3.94], ["B", -1.32, -11.72, -9.16], ["B", 1.31, -11.92, -3.91], ["B", 3.92, -11.75, -1.33], ["B", 6.73, -9.15, -3.91], ["B", 1.37, -16.99, -1.4], ["B", 6.67, -11.71, -1.37], ["B", -1.47, -16.87, -3.7], ["B", -1.25, -14.35, -1.33], ["B", -4.35, -14.26, -1.26], ["B", 6.44, -9.27, 1.22], ["B", -4.06, -11.79, -1.25], ["B", -6.59, -11.75, -3.84], ["B", -1.48, -11.86, 1.17], ["B", 3.92, -9.01, 3.97], ["B", -3.99, -6.48, -1.31], ["B", 6.5, -11.77, -9.07], ["B", 1.48, -3.88, 1.27], ["B", 9.21, -14.39, -3.87], ["B", 1.37, -19.57, -6.59], ["B", 3.96, -9.14, -9.17], ["B", 12.13, -14.46, -3.89], ["Si", 1.31, -14.37, -9.03], ["Si", 3.99, -11.79, -6.48], ["Si", 4.06, -11.72, -9.11], ["Si", 6.76, -9.21, -6.61], ["Si", 6.67, -9.25, -9.17], ["Si", -1.35, -14.35, -9.1], ["Si", 1.22, -16.9, -6.41], ["Si", 3.99, -14.39, -3.95], ["Si", 6.67, -11.57, -3.72], ["Si", 6.67, -11.76, -6.53], ["Si", -1.41, -16.99, -6.46], ["Si", 6.61, -14.29, -1.32], ["Si", 6.61, -14.31, -3.87], ["Si", 9.36, -11.75, -1.42], ["Si", 9.34, -11.7, -3.9], ["Si", 1.39, -16.99, -3.86], ["Si", 6.67, -16.97, -1.32], ["Si", 4.02, -6.54, -6.61], ["Si", 9.38, -14.35, -1.54], ["Si", 1.31, -19.53, -1.33], ["Si", 1.28, -19.62, -4.06], ["Si", 3.92, -17.05, -1.35], ["Si", 1.35, -9.19, -6.5], ["Si", -1.26, -14.43, -6.49], ["Si", 1.35, -11.82, -6.48], ["Si", 4.05, -9.18, -3.89], ["Si", 4.05, -9.13, -6.6], ["Si", -3.94, -14.55, -6.51], ["Si", -3.97, -14.4, -9.15], ["Si", -1.36, -11.8, -6.52], ["Si", 1.32, -14.33, -4.0], ["Si", 3.91, -11.8, -3.94], ["Si", 6.78, -9.1, -1.03], ["Si", -1.48, -14.56, -3.6], ["Si", 3.95, -14.38, 1.29], ["Si", 3.98, -14.31, -1.33], ["Si", 6.65, -11.72, 1.14], ["Si", -1.34, -16.92, -1.44], ["Si", 1.35, -14.46, -1.36], ["Si", 6.68, -14.34, 1.25], ["Si", -6.67, -11.75, -6.5], ["Si", 9.31, -11.71, 1.25], ["Si", 1.29, -17.03, 1.21], ["Si", -3.96, -11.81, -6.5], ["Si", -1.34, -9.21, -3.86], ["Si", -1.3, -9.19, -6.53], ["Si", 1.36, -6.52, -3.87], ["Si", -1.3, -11.82, -3.87], ["Si", 1.3, -9.22, -1.29], ["Si", 1.33, -9.17, -3.89], ["Si", 4.01, -6.47, -1.29], ["Si", 4.03, -6.53, -3.85], ["Si", -4.05, -11.79, -3.84], ["Si", 1.35, -11.72, 1.32], ["Si", 1.3, -11.8, -1.36], ["Si", 4.12, -9.2, 1.24], ["Si", 3.95, -9.28, -1.37], ["Si", -4.03, -14.39, -3.71], ["Si", -1.38, -11.91, -1.22], ["Si", 1.28, -14.39, 1.25], ["Si", 3.97, -11.74, 3.92], ["Si", 3.99, -11.73, 1.22], ["Si", 6.59, -9.14, 3.82], ["Si", -1.37, -14.31, 1.1], ["Si", 1.34, -3.85, -3.93], ["Si", -6.62, -9.2, -3.89], ["Si", -1.34, -16.98, 1.23], ["Si", -4.02, -6.52, -3.88], ["Si", -4.0, -9.18, -3.88], ["Si", -1.38, -6.47, -1.22], ["Si", -1.32, -6.52, -3.92], ["Si", 1.33, -3.87, -1.23], ["Si", -1.36, -9.13, 1.34], ["Si", -1.4, -9.15, -1.24], ["Si", 1.32, -6.44, 1.34], ["Si", 1.29, -6.45, -1.23], ["Si", -6.67, -11.75, -1.24], ["Si", -3.99, -9.16, -1.24], ["Si", 1.46, -9.07, 4.01], ["Si", 1.3, -9.13, 1.34], ["Si", 3.97, -6.66, 3.94], ["Si", 4.01, -6.51, 1.32], ["Si", -3.88, -11.89, 1.14], ["Si", -1.34, -14.36, 3.9], ["Si", -3.99, -4.0, -1.26], ["Si", 1.31, -11.73, 3.87], ["Si", 3.94, -9.07, 6.5], ["Si", -4.06, -14.4, 3.93], ["Si", -4.04, -14.4, 1.25], ["Si", -1.37, -11.77, 3.88], ["Si", -9.24, -9.16, -3.91], ["Si", -6.64, -6.58, -1.22], ["Si", -6.63, -9.16, -1.25], ["Si", 3.93, -14.34, -8.96], ["Si", -1.34, -3.85, -1.25], ["Si", -9.28, -9.31, -1.19], ["Si", -4.07, -9.07, 1.42], ["Si", 6.58, -14.34, -6.44], ["Si", -1.34, -6.42, 1.35], ["Si", 9.3, -11.68, -6.54], ["Si", 1.36, -16.95, -9.01], ["Si", 3.89, -19.59, -6.55], ["Si", 6.58, -16.98, -3.91], ["Si", -1.37, -9.17, 3.91], ["Si", 1.3, -6.45, 4.06], ["Si", -6.66, -11.75, 1.45], ["Si", 3.96, -16.96, -6.46], ["Si", 6.64, -19.59, -3.9], ["Si", 9.29, -16.89, -3.83], ["Si", 11.97, -14.36, -1.46], ["Si", 3.93, -19.52, -3.88], ["Si", -1.29, -14.38, -11.67], ["Si", 1.28, -11.76, -9.11], ["Ni", -0.04, -15.77, -10.32], ["Ni", 2.69, -13.11, -10.41], ["Ni", 5.28, -10.42, -10.4], ["Ni", -0.04, -18.21, -7.8], ["Ni", 2.59, -15.5, -7.54], ["Ni", 5.31, -13.04, -7.77], ["Ni", 7.98, -10.65, -7.99], ["Ni", 2.62, -18.28, -5.25], ["Ni", 5.26, -15.69, -5.2], ["Ni", 7.95, -13.0, -5.08], ["Ni", 5.25, -18.28, -2.61], ["Ni", 7.95, -15.65, -2.61], ["Ni", 10.77, -13.15, -2.96], ["Ni", -2.65, -13.0, -10.41], ["Ni", -2.62, -15.79, -7.89], ["Ni", -0.03, -13.05, -7.81], ["Ni", 2.71, -10.42, -7.86], ["Ni", 5.33, -7.87, -7.97], ["Ni", -0.16, -15.73, -5.02], ["Ni", 2.66, -13.2, -5.34], ["Ni", 5.4, -10.4, -5.2], ["Ni", -0.01, -18.23, -2.66], ["Ni", 2.71, -15.71, -2.64], ["Ni", 5.27, -12.91, -2.53], ["Ni", 8.0, -10.3, -2.44], ["Ni", 5.3, -15.69, 0.0], ["Ni", 8.02, -13.03, -0.14], ["Ni", -5.3, -13.1, -7.8], ["Ni", -2.64, -10.48, -7.87], ["Ni", -2.67, -13.17, -5.14], ["Ni", 0.04, -10.53, -5.15], ["Ni", 2.7, -7.83, -5.2], ["Ni", -2.94, -15.48, -2.05], ["Ni", 0.01, -13.13, -2.6], ["Ni", 2.58, -10.57, -2.68], ["Ni", 5.41, -7.93, -2.55], ["Ni", 0.02, -15.72, -0.13], ["Ni", 2.65, -13.03, -0.03], ["Ni", 5.3, -10.59, -0.19], ["Ni", 5.33, -13.05, 2.57], ["Ni", 7.9, -10.39, 2.46], ["Ni", -5.34, -10.5, -5.2], ["Ni", -2.67, -7.87, -5.21], ["Ni", -5.36, -12.97, -2.52], ["Ni", -2.7, -10.54, -2.51], ["Ni", -0.02, -7.82, -2.54], ["Ni", 2.68, -5.14, -2.55], ["Ni", -2.82, -13.3, -0.31], ["Ni", -0.09, -10.53, 0.06], ["Ni", 2.66, -7.86, -0.02], ["Ni", -2.64, -15.66, 2.57], ["Ni", -0.09, -13.02, 2.49], ["Ni", 2.75, -10.35, 2.65], ["Ni", 5.32, -7.88, 2.52], ["Ni", 5.23, -10.36, 5.17], ["Ni", -7.91, -10.5, -2.6], ["Ni", -5.28, -7.81, -2.54], ["Ni", -2.68, -5.24, -2.6], ["Ni", -5.28, -10.49, 0.06], ["Ni", -2.75, -7.74, 0.05], ["Ni", -0.02, -5.03, 0.16], ["Ni", -5.4, -13.14, 2.68], ["Ni", -2.69, -10.53, 2.53], ["Ni", 0.0, -7.79, 2.68], ["Ni", 2.65, -5.2, 2.63], ["Ni", -2.7, -13.08, 5.25], ["Ni", 0.01, -10.44, 5.22], ["Ni", 2.64, -7.67, 5.41], ["Ni", -10.55, -7.91, -2.55]]}, "notes_on_the_results": {"doubts": ["In r²SCAN, PBEsol and LDA the cells differ so much that the value is over 15% unsure.", "In r²SCAN a higher range of η moves the value by over 20%."]}, "run_times": ["relaxations with the learned potential PET-MAD, and not DFT, 4 runs (207 atoms): 50 to 79 s each on 4 vCPUs (AMD EPYC).", "PBEsol test for moments, in VASP, 4 runs (207 atoms): 834 to 1,670 s each on 32 vCPUs (AMD EPYC, Intel Xeon).", "PBEsol relaxation, in VASP, 8 runs (207 atoms): 444 to 5,808 s each on 32 vCPUs (AMD EPYC, Intel Xeon).", "r²SCAN single point with optical matrix elements, in VASP, 6 runs (207 atoms): 1,464 to 3,264 s each on 32 vCPUs (AMD EPYC, Intel Xeon).", "PBEsol single point with optical matrix elements, in VASP, 6 runs (207 atoms): 966 to 3,717 s each on 32 vCPUs (AMD EPYC, Intel Xeon).", "LDA single point with optical matrix elements, in VASP, 6 runs (207 atoms): 966 to 2,823 s each on 32 vCPUs (AMD EPYC, Intel Xeon)."]}